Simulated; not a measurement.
{"formula": "Tc5Si3", "space_group": "I4/mcm", "property": "shifts of the vibrations at Γ with pressure", "method": {"name": "harmonic modes at Γ, from force constants by perturbation theory in r²SCAN, in cells with 2% less and more volume, with the shape and atoms relaxed", "program": "The DFT code, with our own scripts for the modes and their slopes", "known_error": "In our only test on a metal, Sb, the slope was nearly twice the measured one, while in 14 insulators without moments, half of 62 measured slopes, all under 10 cm⁻¹ per GPa, were met within 0.4."}, "notes": ["A Grüneisen parameter is −d ln ν/d ln V, and a slope is that times the frequency over the bulk modulus, both at zero pressure and 0 K.", "In our tests, two codes' Grüneisen parameters differed by up to 0.15 for lines above 170 cm⁻¹, and mostly by up to 0.4 for those from 90 to 150, and none under 90 was compared. For a line near 90 cm⁻¹ that pressure softens fast, they were −5.9 and −4.4.", "In our tests on 20 non-magnetic metals in r²SCAN, 1.5 times the k-points along each axis changed the highest line's Grüneisen parameter by 3% or less in 18, and by 10 and 14% in the other two.", "The k-points can move a metal's low modes far: in our tests a denser mesh raised one by half in one metal, and made a large imaginary one real in another."], "caution": "Some of these results are doubtful; see the notes after them.", "structure": {"cell": {"a": 9.396, "c": 4.813}, "sites": [["Tc", "4b", 0, 0.5, 0.25], ["Tc", "16k", 0.0751, 0.2222, 0], ["Si", "4a", 0, 0, 0.25], ["Si", "8h", 0.1701, 0.6701, 0]], "relaxed_in": "r²SCAN", "starting_structure": "a calculated one from the Open Quantum Materials Database"}, "values": {"highest_mode_slope_cm-1_per_GPa": 3.6, "highest_mode_gruneisen_parameter": 1.87, "least_gruneisen_parameter_of_modes_from_50_cm-1": 1.4, "modes": [{"frequency_cm-1": 83, "symmetry": "Eg", "allowed_in": "Raman", "gruneisen_parameter": 6.1, "slope_cm-1_per_GPa": 1.8, "kinetic_energy_and_motion": "Tc 82%, Si 18%"}, {"frequency_cm-1": 109, "symmetry": "A2u", "allowed_in": "infrared", "gruneisen_parameter": 3.2, "slope_cm-1_per_GPa": 1.2, "kinetic_energy_and_motion": "Tc 93%"}, {"frequency_cm-1": 120, "symmetry": "Eg", "allowed_in": "Raman", "gruneisen_parameter": 2.5, "slope_cm-1_per_GPa": 1.1, "kinetic_energy_and_motion": "Tc 99%"}, {"frequency_cm-1": 128, "symmetry": "A1u", "allowed_in": "neither Raman nor infrared", "gruneisen_parameter": 6.3, "slope_cm-1_per_GPa": 2.9, "kinetic_energy_and_motion": "Tc 100%"}, {"frequency_cm-1": 139, "symmetry": "Eu", "allowed_in": "infrared", "gruneisen_parameter": 2.2, "slope_cm-1_per_GPa": 1.1, "kinetic_energy_and_motion": "Tc 97%"}, {"frequency_cm-1": 142, "symmetry": "B1u", "allowed_in": "neither Raman nor infrared", "gruneisen_parameter": 2.6, "slope_cm-1_per_GPa": 1.3, "kinetic_energy_and_motion": "Tc 78%, Si 22%"}, {"frequency_cm-1": 144, "symmetry": "A2g", "allowed_in": "neither Raman nor infrared", "gruneisen_parameter": 2.9, "slope_cm-1_per_GPa": 1.5, "kinetic_energy_and_motion": "Tc 100%"}, {"frequency_cm-1": 154, "symmetry": "B1g", "allowed_in": "Raman", "gruneisen_parameter": 2.4, "slope_cm-1_per_GPa": 1.3, "kinetic_energy_and_motion": "Tc 99%"}, {"frequency_cm-1": 156, "symmetry": "B2u", "allowed_in": "neither Raman nor infrared", "gruneisen_parameter": 2.0, "slope_cm-1_per_GPa": 1.1, "kinetic_energy_and_motion": "Tc 100%"}, {"frequency_cm-1": 165, "symmetry": "B2g", "allowed_in": "Raman", "gruneisen_parameter": 2.9, "slope_cm-1_per_GPa": 1.7, "kinetic_energy_and_motion": "Tc 100%"}, {"frequency_cm-1": 167, "symmetry": "B1g", "allowed_in": "Raman", "gruneisen_parameter": 1.4, "slope_cm-1_per_GPa": 0.8, "kinetic_energy_and_motion": "Tc 83%, Si 17%"}, {"frequency_cm-1": 177, "symmetry": "A1g", "allowed_in": "Raman", "gruneisen_parameter": 1.95, "slope_cm-1_per_GPa": 1.2, "kinetic_energy_and_motion": "Tc 91%"}, {"frequency_cm-1": 178, "symmetry": "A2g", "allowed_in": "neither Raman nor infrared", "gruneisen_parameter": 1.67, "slope_cm-1_per_GPa": 1.1, "kinetic_energy_and_motion": "Tc 99%"}, {"frequency_cm-1": 187, "symmetry": "Eg", "allowed_in": "Raman", "gruneisen_parameter": 1.7, "slope_cm-1_per_GPa": 1.1, "kinetic_energy_and_motion": "Tc 59%, Si 41%"}, {"frequency_cm-1": 189, "symmetry": "Eu", "allowed_in": "infrared", "gruneisen_parameter": 1.77, "slope_cm-1_per_GPa": 1.2, "kinetic_energy_and_motion": "Tc 96%"}, {"frequency_cm-1": 195, "symmetry": "B2g", "allowed_in": "Raman", "gruneisen_parameter": 2.24, "slope_cm-1_per_GPa": 1.6, "kinetic_energy_and_motion": "Tc 94%"}, {"frequency_cm-1": 197, "symmetry": "Eu", "allowed_in": "infrared", "gruneisen_parameter": 2.52, "slope_cm-1_per_GPa": 1.8, "kinetic_energy_and_motion": "Tc 95%"}, {"frequency_cm-1": 200, "symmetry": "A2u", "allowed_in": "infrared", "gruneisen_parameter": 3.23, "slope_cm-1_per_GPa": 2.3, "kinetic_energy_and_motion": "Si 84%, Tc 16%; stretches Tc–Si"}, {"frequency_cm-1": 200, "symmetry": "B1u", "allowed_in": "neither Raman nor infrared", "gruneisen_parameter": 3.81, "slope_cm-1_per_GPa": 2.7, "kinetic_energy_and_motion": "Si 78%, Tc 22%; stretches Tc–Si"}, {"frequency_cm-1": 202, "symmetry": "Eu", "allowed_in": "infrared", "gruneisen_parameter": 2.36, "slope_cm-1_per_GPa": 1.7, "kinetic_energy_and_motion": "Tc 95%"}, {"frequency_cm-1": 236, "symmetry": "Eg", "allowed_in": "Raman", "gruneisen_parameter": 2.79, "slope_cm-1_per_GPa": 2.4, "kinetic_energy_and_motion": "Tc 55%, Si 45%; stretches Tc–Si"}, {"frequency_cm-1": 246, "symmetry": "A1g", "allowed_in": "Raman", "gruneisen_parameter": 2.05, "slope_cm-1_per_GPa": 1.8, "kinetic_energy_and_motion": "Tc 98%"}, {"frequency_cm-1": 264, "symmetry": "A2u", "allowed_in": "infrared", "gruneisen_parameter": 1.8, "slope_cm-1_per_GPa": 1.7, "kinetic_energy_and_motion": "Si 95%; stretches Tc–Si"}, {"frequency_cm-1": 273, "symmetry": "B2g", "allowed_in": "Raman", "gruneisen_parameter": 3.04, "slope_cm-1_per_GPa": 3.0, "kinetic_energy_and_motion": "Tc 96%"}, {"frequency_cm-1": 352, "symmetry": "Eg", "allowed_in": "Raman", "gruneisen_parameter": 1.76, "slope_cm-1_per_GPa": 2.2, "kinetic_energy_and_motion": "Si 95%; stretches Tc–Si"}, {"frequency_cm-1": 368, "symmetry": "B1g", "allowed_in": "Raman", "gruneisen_parameter": 2.05, "slope_cm-1_per_GPa": 2.7, "kinetic_energy_and_motion": "Si 82%, Tc 18%; stretches Tc–Si"}, {"frequency_cm-1": 370, "symmetry": "Eu", "allowed_in": "infrared", "gruneisen_parameter": 1.9, "slope_cm-1_per_GPa": 2.5, "kinetic_energy_and_motion": "Si 87%; stretches Tc–Si"}, {"frequency_cm-1": 387, "symmetry": "A2g", "allowed_in": "neither Raman nor infrared", "gruneisen_parameter": 1.55, "slope_cm-1_per_GPa": 2.1, "kinetic_energy_and_motion": "Si 100%; stretches Tc–Si"}, {"frequency_cm-1": 397, "symmetry": "A1g", "allowed_in": "Raman", "gruneisen_parameter": 1.93, "slope_cm-1_per_GPa": 2.7, "kinetic_energy_and_motion": "Si 89%; stretches Tc–Si"}, {"frequency_cm-1": 404, "symmetry": "Eu", "allowed_in": "infrared", "gruneisen_parameter": 1.85, "slope_cm-1_per_GPa": 2.7, "kinetic_energy_and_motion": "Si 86%; stretches Tc–Si"}, {"frequency_cm-1": 415, "symmetry": "Eu", "allowed_in": "infrared", "gruneisen_parameter": 1.6, "slope_cm-1_per_GPa": 2.4, "kinetic_energy_and_motion": "Si 96%; stretches Tc–Si"}, {"frequency_cm-1": 419, "symmetry": "B2g", "allowed_in": "Raman", "gruneisen_parameter": 1.74, "slope_cm-1_per_GPa": 2.6, "kinetic_energy_and_motion": "Si 90%; stretches Tc–Si"}, {"frequency_cm-1": 536, "symmetry": "A2g", "allowed_in": "neither Raman nor infrared", "gruneisen_parameter": 1.87, "slope_cm-1_per_GPa": 3.6, "kinetic_energy_and_motion": "Si 99%; stretches Si–Si and Tc–Si"}], "bulk_modulus_GPa": 280, "percent_change_of_axes_for_1_percent_of_volume": {"a": 0.29, "c": 0.41}}, "ground_state": {"method": "r²SCAN", "program": "dft", "energy_above_hull_meV_per_atom": 24, "magnetic_order": "none"}, "notes_on_the_results": {"notes": ["If it's really a metal, free electrons largely hide the infrared lines.", "A separate calculation of its harmonic spectrum, by frozen waves, found no imaginary mode at its own wavevectors."]}, "run_times": {"this_property": ["r²SCAN relaxation in a fixed cell, 5 runs (16 atoms, 500 k-points): from 13 s (1 step) to 24 s (3 steps) on 16 vCPUs (Intel Xeon), summing to 90 s.", "r²SCAN DFPT Γ-point phonons with their ground state, 3 runs (16 atoms, 500 k-points): 37 to 74 min each on 16 vCPUs (Intel Xeon), summing to 2.8 h.", "Together these used 44 vCPU-hours."]}}